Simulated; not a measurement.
{"formula": "MgIn2Se2S2", "space_group": "R-3m", "property": "refractive index and optical absorption", "method": {"name": "r²SCAN+rVV10 by independent particles, moved to HSE06's gap, without excitons, local fields, phonons or spin–orbit coupling", "program": "dft", "known_error": "In our tests on 54 crystals with direct gaps over 1.2 eV, it missed the refractive index measured below the gap by 3% on average, while Abbe numbers were about a quarter too high, and absorption near the edge was often only half the measured."}, "notes": ["Local fields would lower the index and the absorption most for light polarised perpendicular to its layers. In our tests on four layered semiconductors, that index less the one within the layers was 0.2 to 0.6 too high, so a large birefringence may be half the real one, and a small one many times too small or of the wrong sign.", "The onsets share the error of HSE06's gap. In our tests on 150 semiconductors to which it gave 1 to 4 eV, HSE06 missed the measured gap by 0.3 eV on average, and was up to about 1 eV too narrow in ionic ones.", "The remaining notes are on the crystal's structure and ground state.", "The gap in r²SCAN+rVV10 is typically 20 to 30% too narrow, by our tests."], "values": {"refractive_index_at_long_wavelengths": 2.42, "electronic_permittivity": 5.87, "refractive_index_at_589_nm": 2.62, "refractive_index_at_589_nm_by_polarisation": {"across c": 2.58, "along c": 2.7}, "birefringence_at_long_wavelengths": 0.13, "birefringence_at_589_nm": 0.116, "abbe_number": null, "onset_of_direct_absorption_at_1_per_μm_eV": 2.27, "onset_above_band_gap_eV": 0.14, "onset_of_direct_absorption_at_10_per_μm_eV": 3.29, "direct_absorption_at_589_nm_per_μm": 0, "efficiency_of_an_ideal_solar_cell_0.5_μm_thick_by_direct_absorption_percent": 15.3}, "structure": {"cell": {"a": 3.986, "c": 38.939}, "sites": [["Mg", "3a", 0, 0, 0], ["In", "6c", 0, 0, 0.2397], ["Se", "6c", 0, 0, 0.1259], ["S", "6c", 0, 0, 0.3009]], "relaxed_in": "r²SCAN+rVV10", "starting_structure": "a calculated one, made by putting other elements into a structure from the Materials Project or the Crystallography Open Database and relaxing it with the learned potential PET-OMat"}, "ground_state": {"method": "r²SCAN+rVV10", "program": "dft", "energy_above_hull_meV_per_atom": 9, "magnetic_order": "none"}, "notes_on_the_results": {"notes": ["Every transition is moved up by 0.52 eV, which makes the least direct gap 2.13 eV, as in HSE06. That is also its band gap.", "The transition across r²SCAN+rVV10's least direct gap, at Γ, is allowed: its Kane energy 2|p|²/m is 2.45 eV, as a mean over polarisations (3.7 across c and 0.00 along c). That is summed over the 2 transitions within about 0.03 eV of the lowest.", "Some polarisation reaches 1 per μm at 2.19 eV, and at 2.58 eV all of them do, a spread of 0.39 eV. By axis, it is first reached at 2.19 eV across c and 2.58 eV along c.", "Up to 9 eV, the mean ε₂, smoothed, has peaks of 11 at 5.5 eV, 8.7 at 6.8 eV and 9.5 at 7.5 eV.", "The mean index rises by 0.1555 from 656 to 486 nm, for an Abbe number of 10.5, which doesn't count, since the crystal absorbs at or near those wavelengths.", "Sunlight (AM1.5G) offers 11.9 mA/cm² above the band gap of 2.13 eV, of which a film 500 nm thick on a mirror, with no reflection at its front, absorbs 9.1. With only the radiative loss of a perfect absorber with that gap, a film's efficiency would be 15.3%."]}, "run_times": {"this_property": ["HSE06 single point with band energies (7 atoms, 64 k-points, bands at 3 k-points): 16 s on 16 vCPUs (AMD EPYC).", "r²SCAN+rVV10 single point with independent-particle optics, 2 runs (7 atoms, 98 k-points): 12 s (1 k-point for the optics, 13 empty bands) and 2.7 min (33 empty bands) on 4 vCPUs (AMD EPYC).", "Together these used 16 vCPU-minutes."]}}